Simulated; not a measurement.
{"formula": "BaBiSe3", "space_group": "P2_12_12_1", "property": "orbital make-up of the electronic states", "method": {"name": "r²SCAN+rVV10, with Löwdin's projections of the states", "program": "our DFT code", "known_error": "In our tests on 61 crystals, our DFT code and VASP agreed within 0.05 eV on a centre and 1 point on a share nine times in ten, but another choice of orbitals often changes a share by 10 to 60% of itself, and typically moves a centre by 0.1 eV, or by 0.3 for an early metal's d and 0.7 for a metal's p."}, "notes": ["Our DFT code projects the states on free atoms' orbitals, made orthogonal by Löwdin's method, and our own script averages over energy, so counts and shares are approximate.", "A shell's centre is the mean energy of the middle 80% of its filled states, over all its element's atoms, and its marks are the means around their 10% and 90% points. Its count includes its share of the bonds, so a formally empty shell has one too.", "Energies are from the valence-band top, and states are counted down to −17 eV. A shell may have gaps between its marks, so its centre is a mean and needn't be a level. Weight in a distant band can pull a mark far out, and the centre too.", "The shares of the highest filled and the lowest empty state are means over any states that are degenerate with them. Those within 0.3 eV can differ, since a flatter band nearby can outweigh that state.", "The rest of the states lies in shells that aren't named, such as most elements' outer s, or in no orbital, as between the atoms. Most metals' empty p shells aren't projected on, so their neighbours' counts and shares take in part of that weight.", "The empty d shell of Ba is projected on for the shares, and not for the counts.", "The d shell of Ba is wide enough to take in part of the neighbours' states, so its weight in the filled states can be too high.", "These states are calculated without spin–orbit coupling, which would split Ba 5p, Bi 6p and Se 4p.", "The remaining notes are on the crystal's structure and ground state.", "Without spin–orbit coupling, the gap in r²SCAN+rVV10 of a compound of Pb, Bi or Po can be far wider than the real one, as it is in PbTe and Bi₂Te₃.", "With spin–orbit coupling a gap in r²SCAN+rVV10 is usually too narrow, so it needn't be nearer the real one than the gap without."], "caution": "The crystal's structure or ground state is in some doubt; see the notes after the results.", "structure": {"cell": {"a": 4.407, "b": 16.192, "c": 16.977}, "sites": [["Ba", "4a", 0.2421, 0.0368, 0.3316], ["Ba", "4a", 0.2152, 0.8927, 0.0913], ["Bi", "4a", 0.2408, 0.7173, 0.7044], ["Bi", "4a", 0.249, 0.6286, 0.4692], ["Se", "4a", 0.1553, 0.7652, 0.9338], ["Se", "4a", 0.1631, 0.2923, 0.6851], ["Se", "4a", 0.2018, 0.1775, 0.9047], ["Se", "4a", 0.223, 0.0997, 0.134], ["Se", "4a", 0.2338, 0.5266, 0.0274], ["Se", "4a", 0.232, 0.5657, 0.7717]], "relaxed_in": "r²SCAN+rVV10", "starting_structure": "a measured one from the Crystallography Open Database"}, "values": {"filled_shells": {"Ba 5p": {"electrons_per_atom": 6.0, "centre_eV": -12.35, "lower_mark_eV": -13.1, "upper_mark_eV": -11.4}, "Bi 6s": {"electrons_per_atom": 1.9, "centre_eV": -10.45, "lower_mark_eV": -13.6, "upper_mark_eV": -4.5}, "Bi 6p": {"electrons_per_atom": 2.3, "centre_eV": null, "lower_mark_eV": null, "upper_mark_eV": -1.8}, "Se 4p": {"electrons_per_atom": 4.8, "centre_eV": -2.05, "lower_mark_eV": -4.5, "upper_mark_eV": -0.7}}, "shares_within_0.3_eV_of_the_valence_band_top_percent": {"Se 4p": 84, "Bi 6s": 7, "Bi 6p": 3, "Ba 5d": 3, "the rest": 4}, "shares_within_0.3_eV_of_the_conduction_band_bottom_percent": {"Bi 6p": 54, "Se 4p": 28, "Ba 5d": 4, "Bi 6s": 1, "the rest": 13}, "shares_of_the_highest_filled_state_percent": {"Se 4p": 85, "Bi 6s": 9, "Ba 5d": 2, "Bi 6p": 1, "the rest": 3}, "shares_of_the_lowest_empty_state_percent": {"Bi 6p": 55, "Se 4p": 25, "Ba 5d": 4, "the rest": 15}}, "ground_state": {"method": "r²SCAN+rVV10", "program": "our DFT code", "energy_above_hull_meV_per_atom": 0, "magnetic_order": "none"}, "notes_on_the_results": {"notes": ["Part of Bi 6p lies far down, among the s bands, which pull its lower mark down to −10.6 eV, and can pull its centre too, which comes out at −3.78 eV, so neither is given as a value.", "The highest energy at which Ba 5p holds most of the states is −11.96 eV, with no empty range between that and the next filled states.", "The remaining notes are on the crystal's structure and ground state.", "The ground state's band edges weren't searched for again with spin–orbit coupling, so its gap with that may be too wide."]}, "run_times": {"this_property": ["Our DFT code, r²SCAN+rVV10 single point with density of states, 2 runs (40 atoms, 63 k-points, 208-point k-mesh for the density of states): 17 to 18 min each on 16 vCPUs (AMD EPYC).", "Of these, the runs added for the analysis of the shells (methods run: r²SCAN+rVV10) used 4.9 vCPU-hours.", "Of these, the runs added for the analysis of the band edges (methods run: r²SCAN+rVV10) used 4.6 vCPU-hours.", "A calculation may also rest on runs that weren't added for it."]}}